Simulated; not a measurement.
{"formula": "SrLaAsSe", "space_group": "R3m", "property": "point defect", "of": {"defect": "C on As's site"}, "method": {"name": "HSE06 supercell at one k-point, with the atoms held where r²SCAN+rVV10 left them after a search in PBEsol, and corrected for its size", "program": "VASP 6.6.1, with our DFT code for the band gap and the permittivities, and pydefect 0.10.1 for the correction"}, "notes": ["Charges from +1 to −1 were calculated, in a supercell of 48 atoms whose images lie 11.7 Å apart. There, at one mean-value k-point, away from Γ, VASP relaxed eight defect structures with PBEsol, and then, with r²SCAN+rVV10, the best at each charge that the defect held. A relaxation stops, often at its first step in the second functional, once it is predicted to gain under 4 meV more in the first or 8 meV in the second, and that gain is counted. One that runs out of steps may have up to 50 meV left. The size correction (after Kumagai and Oba) uses a static permittivity of 14.8 to 19.6 by axis.", "Only the nearest neighbours are listed, so longer bonds may be left out.", "The remaining notes are on the crystal's structure and ground state.", "The gap in r²SCAN+rVV10 is typically 20 to 30% too narrow, by our tests."], "caution": "Some of these results are doubtful; see the notes after them.", "structure": {"cell": {"a": 4.402, "c": 21.583}, "sites": [["Sr", "3a", 0, 0, 0], ["La", "3a", 0, 0, 0.4933], ["As", "3a", 0, 0, 0.753], ["Se", "3a", 0, 0, 0.2456]], "relaxed_in": "r²SCAN+rVV10", "starting_structure": "a calculated one from the Alexandria database"}, "values": {"host_band_gap_eV": 1.36, "stable_charges": [0, -1], "transition_levels": [{"charges": "0/-1", "above_valence_band_eV": 0.69, "below_conduction_band_eV": 0.68}]}, "ground_state": {"method": "r²SCAN+rVV10", "program": "our DFT code", "energy_above_hull_meV_per_atom": 65, "magnetic_order": "none"}, "notes_on_the_results": {"notes": ["VASP then ran HSE06 on three of the defect's structures and on the perfect cell, with the atoms held. Those are the states that were stable in r²SCAN or might become so, and the hybrid hasn't tested any other charge. The valence-band top is the perfect cell's highest level, moved by r²SCAN's step from its k-point to the true top, and the gap of 1.4 eV is HSE06's by our DFT code.", "As the Fermi level rises through the gap, the defect's charge goes from 0 to −1. (0/−1) lies 0.69 eV above the valence-band top and 0.68 eV below the conduction-band bottom. No positive state was found to be stable in the gap.", "Counting from the valence-band top, the study from r²SCAN+rVV10's energies, in the same gap, has (0/−1) at 0.68 eV.", "At a charge of −1, it has 3 La at 2.50 Å and 3 Sr at 3.31 to 3.34 Å, where As had 3 La at 3.00 Å and 3 Sr at 3.15 Å, and lies 0.4 Å off the site. At a charge of 0, with one unpaired electron and 67% of the atoms' spin on one C, it has 3 La at 2.47 to 2.64 Å, where As had 3 La at 3.00 Å and 3 Sr at 3.15 Å (of which 3 Sr are now 3.39 to 3.49 Å away), and lies 0.5 Å off the site.", "Much of the conduction-band bottom lies on La, whose 4f levels r²SCAN+rVV10 misplaces, so the defect's levels are less sure than usual."], "on_the_method": {"known_error": "Only two deep acceptors' levels were checked, which were 0.06 and 0.13 eV deeper than measured."}}, "run_times": {"this_property": ["Our DFT code, r²SCAN single point, 2 runs (4 atoms): 5 s (108 k-points) and 9 s (338 k-points) on 4 vCPUs (AMD EPYC).", "Our DFT code, r²SCAN single point with band energies, 3 runs (4 atoms): from 5 s (108 k-points, bands at 8 k-points) to 11 s (108 k-points, bands at 69 k-points) on 4 vCPUs (AMD EPYC), summing to 24 s.", "Our DFT code, HSE06 single point (4 atoms, 108 k-points): 16 s on 16 vCPUs (AMD EPYC).", "Our DFT code, r²SCAN DFPT Γ-point phonons, permittivity and Born charges with their ground state (4 atoms, 196 k-points, further k-points of its own for the field's response): 23 s on 16 vCPUs (AMD EPYC).", "pydefect, finite-size charge corrections, 13 runs: 2 to 4 s each on 4 vCPUs, summing to 34 s.", "Its runs, timed or not, include those on the perfect crystal, and the semilocal search for the defect's structures."]}}